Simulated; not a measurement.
{"material": "amorphous Si₈₉La₆P₅ oxide", "family": "silicate glasses and oxynitrides", "design": {"base": "Si", "second": "La", "second_percent": 6, "third": "P", "third_percent": 5, "fourth": null, "fourth_percent": 0, "nitrogen": 0}, "nominal_atomic_percent": {"La": 2.0, "O": 66.61, "P": 1.67, "Si": 29.72}, "method": "The learned potential PET-MAD-S 1.6 cooled 6 melts of about 101 atoms (starting temperature 3600 to 4500 K) at 80 to 99 K/ps, with its pressure corrected to DFT's, to 45% of their starting temperature, and then to 300 K in a few ps. r²SCAN+rVV10 then relaxed each glass's atoms and volume at 0 K. Springs kept the hot anions from pairing. So fast a quench leaves more disorder than a real glass has, and the composition may really crystallise or unmix. VASP then calculated the cells in r²SCAN+rVV10 at one k-point, without spin. A cell counts as relaxed if no force is over 0.15 eV/Å. A learned potential proposes how the ions follow a strain or a field, and directions in which it slides are pinned. That can leave one cell's modulus a fifth too high. The moduli are Voigt's averages, an upper bound. Neighbours are counted within 1.32 times the cation's usual distance to its three nearest anions, and their means are over the cations. The mean bond length averages each kind of bond's median. The formation energy is from the elements' crystals and molecules, whose runs had their own cutoff and k-meshes, with no correction. ε∞ and the Born charges are plain r²SCAN's. The spectrum is VASP's r²SCAN+U, with a U of 3 eV on La's 4f shell, in Dudarev's form. It is of independent electrons on a 2×2×2 mesh, with the empty bands raised by HSE06's shift from r²SCAN+U's levels. Tauc's line is fitted where α is 30,000 to 200,000 per cm, and no gap is given where it ends well below the cells' lowest transitions. The index is at 633 nm, from ε∞ in a finite field, with that spectrum's dispersion.", "check_against_measurements": {"summary": "Against measurements on dense films and bulk glasses of oxides and oxynitrides, this method's mean error, and its root-mean-square error in a change, were: density 1% low and 5% (45 cases); Young's modulus 18% low and 21% (29 cases); index 1% high and 3% (34 cases); dielectric constant κ 3% low and 37% (76 cases); Tauc gap 13% low and 23% (31 cases, and 1 with no value). Over amorphous materials of all sorts, they were 1% high and 2% for 50 bond lengths, and 1% high and 13% for 53 coordination numbers. No formation energy or thermal conductivity was compared. Those cases had no U on La, so the Tauc gap and the index with it haven't been compared with measurements.", "properties": {"density": {"bar": "met", "least_change_taken_as_resolved": "12%"}, "Young's modulus": {"bar": "missed, with an error in a change of 21% (23% among films), against a bar of 11% and 64% for predicting no change", "least_change_taken_as_resolved": "26%"}, "refractive index": {"bar": "missed, with an error in a change of 4.1% among films, against a bar of 3.5% and 19% for predicting no change", "least_change_taken_as_resolved": "7%"}, "dielectric constant κ": {"bar": "missed, with an error in a change of 37% (45% among films), against a bar of 15% and 90% for predicting no change", "least_change_taken_as_resolved": "45%"}, "Tauc gap": {"bar": "missed, with an error in a change of 23%, against a bar of 9% and 39% for predicting no change", "least_change_taken_as_resolved": "26%"}, "mean bond length": {"bar": "missed, with an error in a change of 2.7% among films, against a bar of 2% and 22% for predicting no change", "least_change_taken_as_resolved": "4%"}, "mean coordination number": {"bar": "missed, with an error in a change of 13% (15% among films), against a bar of 10% and 69% for predicting no change", "least_change_taken_as_resolved": "17%"}}}, "density_g_per_cm3": {"mean": 2.486, "standard_error": 0.08, "cells": 6}, "youngs_modulus_gpa": {"mean": 62.705, "standard_error": 6.689, "cells": 6}, "refractive_index": {"mean": 1.516, "standard_error": 0.013, "cells": 4}, "static_dielectric_constant": {"mean": 4.707, "standard_error": 0.184, "cells": 4}, "tauc_gap_ev": {"mean": 6.845, "standard_error": 0.12, "cells": 4}, "mean_coordination": {"mean": 4.124, "standard_error": 0.032, "cells": 6}, "mean_bond_length_angstrom": {"mean": 1.693, "standard_error": 0.012, "cells": 6}, "formation_energy_ev_per_atom": {"mean": -2.969, "standard_error": 0.011, "cells": 6}, "reuss_lower_bound_on_youngs_modulus_gpa": 55.849, "neighbours": {"La": {"O": {"number": 6.0, "median_distance_angstrom": 2.494}}, "O": {"La": {"number": 0.179, "median_distance_angstrom": 2.494}, "P": {"number": 0.099, "median_distance_angstrom": 1.551}, "Si": {"number": 1.789, "median_distance_angstrom": 1.621}}, "P": {"O": {"number": 4.0, "median_distance_angstrom": 1.551}}, "Si": {"O": {"number": 4.006, "median_distance_angstrom": 1.621}}}, "spectrum": {"note": "Near and below the gap it includes the defect states that so fast a quench leaves.", "photon_energy_ev": [5.8, 6.3, 6.8, 7.3, 7.8, 8.3, 8.8, 9.3, 9.8], "epsilon_2": [0.0, 0.004, 0.017, 0.056, 0.168, 0.328, 0.582, 0.793, 1.026]}, "notes_on_the_results": {"remarks": ["HSE06's highest filled and lowest empty levels at Γ, which may be a defect's, lie 6.23, 6.08, 5.86, 6.06 eV apart in the cells. It puts the six levels on each side of the gap 1.19 eV further apart, on average, than r²SCAN+U does.", "Tauc's line is fitted to the cells' mean r²SCAN+U spectrum of independent electrons, raised by that much, where α is 30,000 to 200,000 cm⁻¹. α first reaches 10,000 cm⁻¹ at 7.25 eV and 100,000 cm⁻¹ at 8.55 eV.", "The cells' own indices are 1.482, 1.517, 1.546, 1.518, and those cells' mean density is 2.584 g/cm³."]}, "run_times": ["melt and quench on the learned potential PET-MAD-S 1.6 (with VASP's single points, to correct its pressure), 6 runs (99 to 102 atoms): 4,787 to 13,828 s each on 4 vCPUs (AMD EPYC, Intel Xeon).", "r²SCAN+rVV10 relaxation in VASP, 6 runs (99 to 102 atoms): 340 to 1,057 s each on 16 vCPUs (AMD EPYC, Intel Xeon).", "r²SCAN response to a field in VASP, 4 runs (101 to 102 atoms): 1,209 to 1,909 s each on 16 vCPUs (AMD EPYC, Intel Xeon).", "r²SCAN response to a field in VASP (again, by damped steps, as the Born charges had missed their sum rule), 2 runs (102 atoms): 1,024 to 2,123 s each on 16 vCPUs (AMD EPYC, Intel Xeon).", "r²SCAN+rVV10 force constants in VASP, 4 runs (101 to 102 atoms): 538 to 1,034 s each on 16 vCPUs (AMD EPYC, Intel Xeon).", "r²SCAN+rVV10 elastic constants in VASP, 6 runs (99 to 102 atoms): 1,061 to 2,544 s each on 16 vCPUs (AMD EPYC, Intel Xeon).", "HSE06 levels in VASP, 4 runs (101 to 102 atoms): 163 to 238 s each on 16 vCPUs (AMD EPYC, Intel Xeon).", "r²SCAN+U levels in VASP, 4 runs (101 to 102 atoms): 161 to 224 s each on 4 vCPUs (AMD EPYC).", "r²SCAN+U optical spectrum in VASP, 4 runs (101 to 102 atoms): 636 to 958 s each on 16 vCPUs (AMD EPYC)."]}